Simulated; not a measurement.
{"formula": "SrAu9Sn2", "space_group": "R-3m", "property": "Bader charges", "method": {"name": "r²SCAN, with Bader's analysis of the density", "program": "our DFT code", "known_error": "In our tests on over 100 crystals, our DFT code's and VASP's mean charges of an element differed by 0.01 e in the median, and by about 0.3 e at most, in perchlorates, where our DFT code's match a calculation with all the electrons."}, "notes": ["A Bader charge is not an oxidation state: in a salt it's usually smaller, and in an alloy it also counts how the atoms share the space.", "Our own script averages the atoms' charges, and gives any maximum of the density on a bond between two like atoms of a non-metal or metalloid to those atoms.", "Electrons between the atoms, as in an electride, count as an atom's unless the density has a maximum there.", "The values leave out spin–orbit coupling."], "values": {"mean_charges_e": {"Sr": 1.53, "Au": -0.28, "Sn": 0.49}, "mean_basin_volumes_Å3": {"Sr": 19.0, "Au": 21.1, "Sn": 23.3}}, "structure": {"cell": {"a": 5.685, "c": 27.405}, "sites": [["Sr", "3a", 0, 0, 0], ["Au", "3b", 0, 0, 0.5], ["Au", "6c", 0, 0, 0.3331], ["Au", "18h", 0.1665, 0.8335, 0.2503], ["Sn", "6c", 0, 0, 0.1594]], "relaxed_in": "r²SCAN", "starting_structure": "a calculated one from the Alexandria database"}, "ground_state": {"method": "r²SCAN", "program": "our DFT code", "energy_above_hull_meV_per_atom": 74, "magnetic_order": "none"}, "notes_on_the_results": {"notes": ["The remaining notes are on the crystal's structure and ground state.", "The crystal's relaxation began in space group C2/m with 12 atoms in the primitive cell, and ended within 0.03 Å of the higher symmetry of space group R-3m."]}, "run_times": {"this_property": ["Our DFT code, r²SCAN single point with Bader charges (12 atoms, 375 k-points): 28 s on 16 vCPUs (Intel Xeon)."]}}